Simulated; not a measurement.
{"material": "amorphous SiO₂/largely crystalline HfO₂ with an oxide layer of 75% Cs and 25% Ga", "family": "dipole layers between amorphous silica and largely crystalline hafnia", "design": {"dopant": "Ga", "codopant": "Cs", "share": 75}, "added_cations_1e14_per_cm2": {"Cs": 5.44, "Ga": 1.81}, "method": "Learned potentials made this structure. NEP89 quenched the two films, and PET-MAD relaxed them, and then, with every mass set to 25 u, melted the middle of the stack at 5000 K, held it at 3200 K for 4.5 ps, cooled it to 1400 K in 9 ps and then to 100 K, and relaxed it. r²SCAN at 500 eV (PAW, Γ point, dipole correction) then relaxed it for up to 12 steps, towards 0.12 eV/Å. Atoms tagged 0 stayed where the potentials put them, and those tagged 2 moved as one body. The undoped stacks' and crystalline oxides' values were calculated beforehand in the DFT code, with the same PAW files. A threshold shift is the vacuum step of a blank, which is the same stack with a layer of HfO₂, less this stack's.", "check_against_measurements": "This method missed its check: for six elements, differences between mean shifts were 0.32 V off, where 0.25 was allowed and predicting no change gives 0.44. That supports a large change's direction, and not its size. The other quantities are unchecked. No measured shift was compared for Cs. No measured shift was compared for Ga.", "limits": "There is no silicon channel, gate metal or fixed charge, and the layer was put at the interface by hand. The potentials have no explicit long-range electrostatics. PET-MAD's energies favour large dipoles more than r²SCAN's do, so it probably exaggerates differences between layers. The slab's free faces can set its gap. The melt's height is fixed by an assumed volume for each oxide, which the added thickness mostly repeats.", "note": "This is one small glass. Its step scatters from glass to glass by 0.6 to 1.2 V, depending on the layer, so only the mean of many is a prediction. A state's shares are as the DFT code divides it among the atoms, and another division would give other shares.", "zero_of_the_shifts": "The blank only adds HfO₂ to HfO₂, which should shift nothing, yet its vacuum step lies 0.26 ± 0.05 V from that of the stack with no layer, for an unknown cause. So the zero of these shifts is unsure by about that much, and those from the blank were mostly more negative than the measured ones.", "threshold_shift_of_all_cells_V": {"mean": -1.679, "standard_error": 0.126, "cells": 123, "mean_from_the_stack_with_no_layer": -1.419}, "r2SCAN": {"vacuum_step_hafnia_less_silica_eV": -1.59, "slab_gap_eV": 3.692, "highest_filled_state_shares": {"Si": 0.05, "O": 0.94, "Hf": 0.0, "Cs": 0.01, "Ga": 0.0}, "lowest_empty_state_shares": {"Si": 0.0, "O": 0.4, "Hf": 0.6, "Cs": 0.0, "Ga": 0.0}, "threshold_shift_V": -0.104, "largest_force_left_eV_per_angstrom": 0.053, "dopants": {"Cs": {"effective_coordination_number": 5.63, "oxygen_bond_angstrom": 3.142, "share_of_its_oxygens_on_Si": 0.67, "share_of_its_oxygens_on_Hf": 0.33}, "Ga": {"effective_coordination_number": 3.93, "oxygen_bond_angstrom": 1.849, "share_of_its_oxygens_on_Si": 0.38, "share_of_its_oxygens_on_Hf": 0.62}}, "Si_O_Si_bridges": 44, "oxygens_on_one_Si": 9, "O_O_bonds": 0}, "structure_from_the_learned_potentials": {"cell_angstrom": [10.5, 10.5, 30.0], "elements": "Si O O O O O Si O O O O O Si Si O Si O O O Si O O O Si O Si Si Si O O Si Si O Si Si Si O O O Si Si O Si O O Si O O O O O Si O Si O O O O Si O Si O Si O O O O O O O O O O O O O O O Hf Hf O O O O O Hf Hf Hf Hf O O O O O O O Hf O Hf Hf O Hf O Hf Hf O O O O O Hf O O O O O O Hf O O O Hf O O Hf Hf O Hf O O Hf O Hf Hf O Hf O O O O O O Hf Hf Cs Ga Cs O O Cs Cs Cs O O Ga Cs O O", "tags": "11011111001111111000010010000111011000100000100000101010101000101110011111122212122121211121221121222221222111211212211212111112221221221112221111111111111111", "positions_angstrom": [[9.501, 2.632, 11.437], [1.738, 5.506, 13.037], [5.498, 1.942, 7.76], [5.837, 7.756, 11.834], [1.078, 3.24, 14.304], [3.726, 7.884, 9.981], [2.621, 6.854, 9.396], [3.903, 4.051, 19.024], [8.62, 5.064, 6.661], [3.021, 6.167, 7.967], [5.218, 1.898, 12.091], [0.15, 3.692, 11.935], [5.096, 8.516, 10.629], [2.286, 2.174, 19.638], [5.826, 4.4, 13.163], [8.837, 6.51, 13.185], [8.362, 3.643, 10.805], [2.45, 4.68, 5.758], [6.457, 4.384, 7.99], [3.416, 8.642, 6.222], [3.221, 0.674, 7.4], [8.337, 5.795, 9.15], [1.993, 8.897, 7.018], [6.089, 3.212, 6.938], [8.973, 6.156, 11.585], [8.752, 9.887, 7.283], [2.376, 6.126, 6.452], [6.188, 8.374, 7.773], [5.011, 3.895, 5.935], [3.786, 1.514, 9.859], [2.988, 5.32, 12.007], [4.039, 0.987, 11.392], [9.232, 0.253, 5.983], [8.042, 5.214, 10.635], [0.546, 4.406, 13.323], [0.744, 7.982, 7.544], [3.233, 3.182, 7.753], [9.786, 8.64, 7.455], [1.182, 7.618, 9.092], [7.53, 5.58, 7.777], [8.826, 3.444, 6.562], [0.48, 1.343, 7.601], [0.002, 1.269, 6.041], [3.533, 9.895, 5.191], [2.435, 5.76, 10.55], [3.462, 3.5, 6.154], [7.404, 2.807, 6.09], [4.726, 8.61, 7.155], [8.807, 0.345, 8.602], [3.287, 2.171, 5.247], [7.2, 6.395, 13.488], [3.953, 1.818, 8.302], [8.974, 1.569, 12.464], [2.821, 0.724, 5.794], [3.52, 3.807, 11.914], [9.991, 2.781, 5.634], [4.658, 9.97, 11.246], [9.069, 2.975, 8.104], [5.924, 6.041, 12.424], [6.768, 6.92, 7.354], [9.789, 1.638, 8.661], [0.836, 6.633, 6.614], [4.734, 3.254, 12.896], [7.237, 9.408, 7.109], [2.74, 0.985, 12.363], [10.252, 1.856, 10.164], [2.537, 1.674, 18.15], [3.229, 7.18, 5.541], [1.272, 0.677, 5.28], [6.479, 5.482, 10.974], [9.754, 5.271, 13.914], [6.13, 8.648, 9.368], [8.949, 5.321, 21.169], [6.238, 5.329, 21.018], [8.966, 1.885, 21.132], [10.022, 5.339, 24.76], [1.965, 5.344, 24.799], [7.533, 3.596, 22.991], [3.192, 0.242, 16.93], [0.817, 0.089, 24.38], [8.972, 0.091, 19.17], [10.06, 3.588, 22.802], [1.966, 8.838, 24.799], [9.026, 7.021, 19.144], [4.767, 5.35, 24.741], [10.135, 0.042, 20.722], [3.398, 8.843, 23.264], [10.298, 3.592, 20.695], [2.483, 5.368, 19.65], [3.67, 8.773, 21.128], [4.768, 1.85, 24.742], [0.937, 8.998, 20.412], [10.059, 7.09, 22.803], [4.808, 7.095, 22.782], [0.987, 1.53, 20.443], [6.455, 0.047, 19.086], [8.65, 5.346, 23.287], [6.532, 6.968, 19.109], [8.65, 1.846, 23.286], [0.818, 7.091, 24.381], [7.536, 7.098, 22.991], [6.058, 0.098, 24.374], [4.767, 8.848, 24.738], [2.572, 8.582, 19.236], [0.819, 3.59, 24.381], [2.279, 0.09, 22.981], [4.807, 3.594, 22.786], [5.041, 0.021, 16.252], [7.586, 9.005, 17.272], [3.487, 1.999, 20.8], [6.06, 3.597, 24.374], [9.413, 7.918, 13.578], [6.228, 8.828, 20.825], [7.207, 5.348, 24.804], [6.095, 1.84, 20.72], [2.282, 3.594, 22.984], [10.023, 8.847, 24.758], [7.686, 8.749, 19.269], [2.254, 0.654, 15.251], [1.969, 1.84, 24.799], [3.869, 10.167, 19.004], [6.06, 7.098, 24.371], [3.701, 5.384, 21.217], [1.268, 6.899, 19.04], [5.146, 7.091, 20.687], [7.697, 5.344, 19.594], [2.239, 9.06, 17.315], [3.399, 1.843, 23.267], [7.21, 1.85, 24.809], [7.532, 0.1, 22.992], [5.094, 3.641, 20.56], [7.207, 8.849, 24.805], [3.398, 5.345, 23.266], [5.049, 10.497, 20.578], [2.279, 7.093, 22.979], [8.65, 8.849, 23.285], [8.956, 8.78, 21.125], [9.048, 3.658, 19.154], [0.922, 5.372, 21.03], [4.806, 0.096, 22.785], [10.027, 1.84, 24.755], [10.058, 0.087, 22.8], [10.374, 7.118, 20.625], [7.661, 1.905, 19.274], [8.421, 2.86, 14.977], [6.586, 0.032, 17.165], [7.03, 9.928, 13.594], [4.215, 6.204, 12.601], [1.456, 3.597, 19.425], [9.98, 9.38, 11.126], [10.159, 7.817, 16.416], [2.525, 8.646, 13.688], [6.56, 3.727, 19.06], [7.435, 1.655, 17.305], [2.403, 1.951, 14.005], [5.022, 4.674, 16.408], [4.028, 2.825, 14.287], [3.812, 6.975, 19.143]]}, "structure_after_r2SCAN": {"cell_angstrom": [10.5, 10.5, 30.0], "elements": "Si O O O O O Si O O O O O Si Si O Si O O O Si O O O Si O Si Si Si O O Si Si O Si Si Si O O O Si Si O Si O O Si O O O O O Si O Si O O O O Si O Si O Si O O O O O O O O O O O O O O O Hf Hf O O O O O Hf Hf Hf Hf O O O O O O O Hf O Hf Hf O Hf O Hf Hf O O O O O Hf O O O O O O Hf O O O Hf O O Hf Hf O Hf O O Hf O Hf Hf O Hf O O O O O O Hf Hf Cs Ga Cs O O Cs Cs Cs O O Ga Cs O O", "tags": "11011111001111111000010010000111011000100000100000101010101000101110011111122212122121211121221121222221222111211212211212111112221221221112221111111111111111", "positions_angstrom": [[9.48, 2.584, 11.472], [1.656, 5.513, 13.01], [5.498, 1.942, 7.76], [5.832, 7.714, 11.82], [1.137, 3.249, 14.275], [3.717, 7.867, 9.974], [2.608, 6.839, 9.395], [3.546, 4.029, 18.965], [8.62, 5.064, 6.661], [3.021, 6.167, 7.967], [5.193, 1.895, 12.027], [0.136, 3.655, 11.923], [5.089, 8.481, 10.624], [1.895, 2.138, 19.565], [5.729, 4.384, 13.154], [8.783, 6.412, 13.207], [8.329, 3.575, 10.817], [2.45, 4.68, 5.758], [6.457, 4.384, 7.99], [3.416, 8.642, 6.222], [3.221, 0.674, 7.4], [8.315, 5.766, 9.17], [1.993, 8.897, 7.018], [6.089, 3.212, 6.938], [8.934, 6.079, 11.604], [8.752, 9.887, 7.283], [2.376, 6.126, 6.452], [6.188, 8.374, 7.773], [5.011, 3.895, 5.935], [3.763, 1.489, 9.845], [2.929, 5.307, 12.009], [4.032, 0.946, 11.358], [9.232, 0.253, 5.983], [8.003, 5.146, 10.644], [0.493, 4.375, 13.312], [0.744, 7.982, 7.544], [3.233, 3.182, 7.753], [9.786, 8.64, 7.455], [1.172, 7.613, 9.093], [7.53, 5.58, 7.777], [8.826, 3.444, 6.562], [0.48, 1.343, 7.601], [0.002, 1.269, 6.041], [3.533, 9.895, 5.191], [2.406, 5.738, 10.537], [3.462, 3.5, 6.154], [7.404, 2.807, 6.09], [4.726, 8.61, 7.155], [8.807, 0.345, 8.602], [3.287, 2.171, 5.247], [7.151, 6.338, 13.487], [3.953, 1.818, 8.302], [9.007, 1.542, 12.55], [2.821, 0.724, 5.794], [3.428, 3.777, 11.95], [9.991, 2.781, 5.634], [4.679, 9.948, 11.222], [9.069, 2.975, 8.104], [5.877, 6.002, 12.421], [6.768, 6.92, 7.354], [9.789, 1.638, 8.661], [0.836, 6.633, 6.614], [4.683, 3.214, 12.87], [7.237, 9.408, 7.109], [2.736, 0.915, 12.327], [10.212, 1.811, 10.182], [2.096, 1.648, 18.06], [3.229, 7.18, 5.541], [1.272, 0.677, 5.28], [6.44, 5.422, 10.975], [9.681, 5.165, 13.939], [6.136, 8.627, 9.37], [8.58, 5.289, 21.133], [5.86, 5.318, 20.989], [8.581, 1.861, 21.092], [9.639, 5.312, 24.72], [1.582, 5.318, 24.759], [7.15, 3.57, 22.951], [2.847, 0.194, 16.901], [0.434, 0.062, 24.34], [8.614, 0.085, 19.117], [9.676, 3.561, 22.763], [1.583, 8.811, 24.76], [8.65, 6.992, 19.118], [4.383, 5.324, 24.701], [9.752, 0.018, 20.685], [3.014, 8.816, 23.225], [9.925, 3.572, 20.654], [2.121, 5.345, 19.587], [3.287, 8.749, 21.087], [4.385, 1.823, 24.703], [0.549, 8.976, 20.373], [9.676, 7.064, 22.763], [4.424, 7.068, 22.743], [0.603, 1.491, 20.376], [6.078, 0.03, 19.047], [8.267, 5.319, 23.247], [6.156, 6.953, 19.081], [8.266, 1.819, 23.247], [0.434, 7.064, 24.342], [7.152, 7.071, 22.952], [5.674, 0.072, 24.335], [4.383, 8.821, 24.699], [2.184, 8.563, 19.194], [0.435, 3.563, 24.342], [1.896, 0.064, 22.942], [4.423, 3.567, 22.747], [4.694, -0.01, 16.259], [7.257, 9.001, 17.242], [3.093, 1.986, 20.728], [5.676, 3.57, 24.334], [9.394, 7.816, 13.592], [5.845, 8.814, 20.784], [6.823, 5.321, 24.764], [5.701, 1.805, 20.698], [1.898, 3.567, 22.945], [9.639, 8.82, 24.719], [7.308, 8.719, 19.232], [1.963, 0.654, 15.19], [1.585, 1.813, 24.759], [3.468, 10.167, 18.969], [5.676, 7.071, 24.332], [3.319, 5.344, 21.169], [0.888, 6.883, 19.004], [4.764, 7.077, 20.646], [7.314, 5.325, 19.578], [1.839, 9.043, 17.274], [3.015, 1.816, 23.228], [6.826, 1.823, 24.769], [7.148, 0.073, 22.953], [4.704, 3.62, 20.521], [6.823, 8.822, 24.765], [3.014, 5.318, 23.227], [4.661, 10.473, 20.538], [1.895, 7.066, 22.94], [8.266, 8.822, 23.246], [8.57, 8.764, 21.079], [8.694, 3.638, 19.109], [0.554, 5.349, 20.974], [4.422, 0.069, 22.746], [9.643, 1.813, 24.716], [9.674, 0.06, 22.76], [10.003, 7.094, 20.584], [7.273, 1.875, 19.262], [9.621, 1.83, 15.754], [6.259, 0.031, 17.128], [6.902, 10.121, 13.589], [4.162, 6.199, 12.568], [1.086, 3.571, 19.388], [9.574, 9.153, 11.002], [9.828, 7.58, 16.428], [2.11, 8.579, 13.581], [6.202, 3.687, 19.076], [7.073, 1.674, 17.273], [2.378, 1.891, 13.924], [5.165, 4.314, 16.334], [4.024, 2.674, 14.249], [3.431, 6.97, 19.114]]}, "run_times": ["melt and quench of 2 cells with the learned potential PET-MAD, 64 runs (158 atoms): 3,193 to 6,081 s each on 4 vCPUs (AMD EPYC).", "r²SCAN relaxation, 125 runs (158 atoms): 126 to 1,366 s each on 16 vCPUs (AMD EPYC, Intel Xeon).", "HSE06 single point, 4 runs (158 atoms): 643 to 978 s each on 16 vCPUs (AMD EPYC, Intel Xeon)."]}